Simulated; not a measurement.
{"formula": "Te2O5", "space_group": "P2_1", "property": "point defect", "of": {"defect": "Te vacancy", "site_is_one_of": [["Te", "2a", 0.1378, 0, 0.3785], ["Te", "2a", 0.2562, 0.3866, 0.0106]]}, "method": {"name": "HSE06 supercell at one k-point, with the atoms held where r²SCAN left them after a search in PBEsol, and corrected for its size", "program": "VASP 6.6.1, with our DFT code for the band gap and the permittivities, and pydefect 0.10.1 for the correction", "known_error": "Seven anion vacancies' levels were 0.5 eV from measured ones on average."}, "notes": ["Charges from +2 to −2 were calculated, in a supercell of 56 atoms whose images lie 9.5 Å apart. There, at one mean-value k-point, away from Γ, VASP relaxed 18 defect structures with PBEsol, and then, with r²SCAN, the best at each charge that the defect held. A relaxation stops, often at its first step in the second functional, once it is predicted to gain under 4 meV more in the first or 8 meV in the second, and that gain is counted. One that runs out of steps may have up to 50 meV left. The size correction (after Kumagai and Oba) uses a static permittivity of 8.6 to 18.9 by axis.", "Each charge's spin was chosen in PBEsol, at a k-point that splits degenerate levels, so a higher one may be the true one. Only the nearest neighbours are listed, so longer bonds may be left out.", "The remaining notes are on the crystal's structure and ground state.", "The gap in r²SCAN is typically 20 to 30% too narrow, by our tests."], "caution": "Some of these results are doubtful; see the notes after them.", "structure": {"cell": {"a": 5.411, "b": 4.73, "c": 8.029, "beta": 103.83}, "sites": [["Te", "2a", 0.1378, 0, 0.3785], ["Te", "2a", 0.2562, 0.3866, 0.0106], ["O", "2a", 0.0336, 0.6477, 0.0966], ["O", "2a", 0.1223, 0.3467, 0.4885], ["O", "2a", 0.1676, 0.5798, 0.7932], ["O", "2a", 0.333, 0.2078, 0.2238], ["O", "2a", 0.4692, 0.1464, 0.9085]], "relaxed_in": "r²SCAN", "starting_structure": "a measured one from the Crystallography Open Database"}, "values": {"host_band_gap_eV": 3.17, "stable_charges": [2, 1, 0, -1, -2], "further_charges_may_be_stable": true, "transition_levels": [{"charges": "+2/+1", "above_valence_band_eV": 1.58, "below_conduction_band_eV": 1.59}, {"charges": "+1/0", "above_valence_band_eV": 1.77, "below_conduction_band_eV": 1.4}, {"charges": "0/-1", "above_valence_band_eV": 2.12, "below_conduction_band_eV": 1.05}, {"charges": "-1/-2", "above_valence_band_eV": 2.33, "below_conduction_band_eV": 0.84}]}, "ground_state": {"method": "r²SCAN", "program": "our DFT code", "energy_above_hull_meV_per_atom": 0, "magnetic_order": "none"}, "notes_on_the_results": {"notes": ["VASP then ran HSE06 on five of the defect's structures and on the perfect cell, with the atoms held. Those are the states that were stable in r²SCAN or might become so, and the hybrid hasn't tested any other charge. The valence-band top is the perfect cell's highest level, moved by r²SCAN's step from its k-point to the true top, and the gap of 3.2 eV is HSE06's by our DFT code. These values leave out spin–orbit coupling, which hardly changes the ground state's gap.", "As the Fermi level rises through the gap, the defect's charge seems to go from +2 to +1, then 0, then −1, then −2. (+2/+1) lies 1.58 eV above the valence-band top and 1.59 eV below the conduction-band bottom. (+1/0) lies 1.77 eV above the valence-band top and 1.40 eV below the conduction-band bottom. (0/−1) lies 2.12 eV above the valence-band top and 1.05 eV below the conduction-band bottom. (−1/−2) lies 2.33 eV above the valence-band top and 0.84 eV below the conduction-band bottom.", "Counting from the valence-band top, the study from r²SCAN's energies, in the same gap, has (+2/+1) at 1.49 eV; (+1/0) at 1.72 eV; (0/−2) at 2.08 eV.", "At a charge of 0, one O atom nearby moves 1.5 Å, and then has 1 O at 1.43 Å, while 2 other O atoms move 0.8 Å. At a charge of −1, with one unpaired electron and 88% of the atoms' spin on two O, one O atom nearby moves 1.6 Å, and then has 1 O at 1.44 Å, while 2 other O atoms move 0.8 to 1.4 Å towards the site. At a charge of +1, with one unpaired electron and 96% of the atoms' spin on two O, one O atom nearby moves 1.8 Å, and then has 1 O at 1.31 Å. At a charge of −2, its 4 nearest O (at first 1.87 to 2.09 Å away) move by up to 0.6 Å outwards and 0.3 Å inwards. At a charge of +2, with two unpaired electrons and 98% of the atoms' spin on two O, one O atom nearby moves 1.7 Å, and then has 1 O at 1.23 Å.", "At a charge of +2, HSE06 leaves a force of 2.0 eV/Å, net of any in the perfect cell, on an atom, so that state might gain up to some tenths of an eV by relaxing.", "It didn't settle on every site, so a lower one may have been missed.", "The study in r²SCAN has these doubts, which the hybrid hasn't tested. A separate search, for the crystal's doping limits or its neutral vacancies, which our DFT code relaxed from a learned potential's guesses, found this defect lower, with a formation energy at the valence-band top of 1.40 eV at a charge of +3, 4.61 eV at 0, 11.94 eV at −3 and 14.48 eV at −4, though perhaps on another site. So a stable charge or a level may be missing or wrong here.", "The charges +1 and −1 are stable by 0.10 eV at most, which is within this method's error, so they may not all be stable. HSE06 often makes so wide a gap too narrow, by a few tenths of an eV or, in the widest, by over 2 eV, so levels may lie further from one edge or both than is given, and one just inside the true gap may be missed."]}, "run_times": {"this_property": ["Our DFT code, r²SCAN single point (14 atoms, 48 k-points): 6 s on 4 vCPUs (AMD EPYC).", "Our DFT code, HSE06 single point with band energies (14 atoms, 48 k-points, bands at 2 k-points): 53 s on 16 vCPUs (AMD EPYC).", "Our DFT code, r²SCAN single point with band energies (14 atoms, 90 k-points, bands at 4 k-points): 9 s on 4 vCPUs (AMD EPYC).", "Our DFT code, r²SCAN DFPT Γ-point phonons, permittivity and Born charges with their ground state (14 atoms, 80 k-points, 80-point k-mesh for the density and further k-points of its own for the field's response): 26 s on 16 vCPUs (AMD EPYC).", "pydefect, finite-size charge corrections, 21 runs: 2 to 3 s each on 4 vCPUs (AMD EPYC), summing to 46 s.", "Its runs, timed or not, include those on the perfect crystal, and the semilocal search for the defect's structures."]}}